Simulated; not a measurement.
{"material": "amorphous Sc₀.₈B₀.₂O₁.₅ on GaN", "family": "amorphous insulators on GaN and silicon carbide", "design": {"channel": "GaN", "host": "Sc", "guest": "B", "share": 0.2, "nitrogen": 0}, "what": "one periodic stack of amorphous Sc₀.₈B₀.₂O₁.₅ and GaN(0001), with two interfaces", "formula": "Ga120Sc37B9H18N120O78", "method": "Quenched from the melt with the learned potential PET-MAD, and partly relaxed in r²SCAN with the channel's inner planes held. The barriers use this stack's line-up, HSE06 edges for the channel, and dielectric-dependent PBE0 edges for the vibrating glass. The channel is two mirrored halves, whose backs are capped with hydrogen and face each other across a gap.", "check_against_measurements": {"summary": "Barriers for holes were compared with 18 photoemission values from three groups, mostly of simple oxides on GaN. A change of insulator within one group's values was 0.63 eV off, against 1.03 eV for predicting no change, but among the metal oxides alone it was hardly better than predicting no change. Barriers for electrons failed the same check (1.6 eV off, no better than no change), and oxynitrides, the interface's own dipole and the other properties are unchecked.", "properties": {"barrier for holes": {"bar": "missed, with an error in a change of 0.63 eV, where 0.5 was allowed and predicting no change gives 1.03", "least_change_taken_as_resolved": "0.65 eV"}}, "failed": {"barrier for electrons": "an error in a change of 1.63 eV, against a bar of 0.50 and 1.60 for predicting no change"}}, "known_limit": "Against 12 measured cases on GaN and SiC, ten of this method's conduction edges were within about 0.8 eV, as often high as low. MgO's was about 3 eV too low, and that of an oxide of Al and Ti 1.5 eV too high. So a change in the barrier for electrons between insulators was no better than predicting none.", "caveats": ["By our own rule, a cell is partly crystallised if its cations' strongest Bragg peak is over half a perfect crystal's. Glassy ones have 0.15 to 0.4 of it, and some lie between.", "The hybrid's gaps of these glasses can miss those of real films by about 2 eV either way. Silica's is 9.9 eV against a measured 8.9 (Afanas'ev and Stesmans, 2000), and MgO's barriers on GaN are 2.3 eV for holes and 0.1 for electrons, against a measured 1.2 and 2.8 (Supardan and colleagues, 2019)."], "quench_ps": 13.8, "partly_crystallised": false, "strongest_bragg_peak_of_the_cations": 0.326, "barriers_ev": {"electrons": 2.686, "holes": 0.594}, "r2scan_gap_at_one_k_point_ev": 1.749, "largest_force_left_ev_angstrom": 0.087, "structure_from_learned_potential": {"lattice_angstrom": [[9.567, 5.524, 0.0], [-9.567, 5.524, 0.0], [0.0, 0.0, 46.769]], "sites_fractional": [["Ga", 0.9991, 0.5003, 0.5995], ["Ga", 0.1678, 0.8373, 0.6004], ["Ga", 0.9998, 0.0012, 0.6008], ["Ga", 0.1679, 0.3348, 0.5999], ["Ga", 0.3324, 0.6648, 0.5977], ["Ga", 0.3334, 0.1669, 0.601], ["Ga", 0.5015, 0.5016, 0.6], ["Ga", 0.6707, 0.8352, 0.5991], ["Ga", 0.4986, 0.0024, 0.5987], ["Ga", 0.6688, 0.3369, 0.5996], ["Ga", 0.8344, 0.6684, 0.6008], ["Ga", 0.8344, 0.1681, 0.5997], ["N", 0.1656, 0.6684, 0.5862], ["N", 0.3323, 0.0016, 0.5859], ["N", 0.1666, 0.1672, 0.5868], ["N", 0.3344, 0.4989, 0.5856], ["N", 0.5016, 0.8346, 0.5862], ["N", 0.5003, 0.3339, 0.5865], ["N", 0.6684, 0.6675, 0.5862], ["N", 0.8352, 0.0026, 0.5861], ["N", 0.6681, 0.1692, 0.5861], ["N", 0.8346, 0.5031, 0.5862], ["N", 0.9998, 0.8347, 0.5867], ["N", 0.001, 0.3347, 0.5862], ["Ga", 0.1661, 0.6671, 0.5443], ["Ga", 0.3328, 0.0003, 0.5443], ["Ga", 0.1667, 0.1665, 0.5448], ["Ga", 0.3335, 0.4993, 0.5441], ["Ga", 0.5006, 0.8337, 0.5442], ["Ga", 0.4998, 0.3331, 0.5447], ["Ga", 0.667, 0.6665, 0.5444], ["Ga", 0.834, 0.0005, 0.5444], ["Ga", 0.6672, 0.1673, 0.5443], ["Ga", 0.8335, 0.5006, 0.5444], ["Ga", 0.9999, 0.8335, 0.5448], ["Ga", 0.0003, 0.3335, 0.5444], ["N", 0.0, 0.5, 0.5307], ["N", 0.1667, 0.8333, 0.5307], ["N", 0.0, 0.0, 0.5307], ["N", 0.1667, 0.3333, 0.5307], ["N", 0.3333, 0.6667, 0.5307], ["N", 0.3333, 0.1667, 0.5307], ["N", 0.5, 0.5, 0.5307], ["N", 0.6667, 0.8333, 0.5307], ["N", 0.5, 0.0, 0.5307], ["N", 0.6667, 0.3333, 0.5307], ["N", 0.8333, 0.6667, 0.5307], ["N", 0.8333, 0.1667, 0.5307], ["Ga", 0.0, 0.5, 0.4889], ["Ga", 0.1667, 0.8333, 0.4889], ["Ga", 0.0, 0.0, 0.4889], ["Ga", 0.1667, 0.3333, 0.4889], ["Ga", 0.3333, 0.6667, 0.4889], ["Ga", 0.3333, 0.1667, 0.4889], ["Ga", 0.5, 0.5, 0.4889], ["Ga", 0.6667, 0.8333, 0.4889], ["Ga", 0.5, 0.0, 0.4889], ["Ga", 0.6667, 0.3333, 0.4889], ["Ga", 0.8333, 0.6667, 0.4889], ["Ga", 0.8333, 0.1667, 0.4889], ["N", 0.1667, 0.6667, 0.4752], ["N", 0.3333, 1.0, 0.4752], ["N", 0.1667, 0.1667, 0.4752], ["N", 0.3333, 0.5, 0.4752], ["N", 0.5, 0.8333, 0.4752], ["N", 0.5, 0.3333, 0.4752], ["N", 0.6667, 0.6667, 0.4752], ["N", 0.8333, 1.0, 0.4752], ["N", 0.6667, 0.1667, 0.4752], ["N", 0.8333, 0.5, 0.4752], ["N", 0.0, 0.8333, 0.4752], ["N", 1.0, 0.3333, 0.4752], ["Ga", 0.1667, 0.6667, 0.4333], ["Ga", 0.3333, 1.0, 0.4333], ["Ga", 0.1667, 0.1667, 0.4333], ["Ga", 0.3333, 0.5, 0.4333], ["Ga", 0.5, 0.8333, 0.4333], ["Ga", 0.5, 0.3333, 0.4333], ["Ga", 0.6667, 0.6667, 0.4333], ["Ga", 0.8333, 1.0, 0.4333], ["Ga", 0.6667, 0.1667, 0.4333], ["Ga", 0.8333, 0.5, 0.4333], ["Ga", 0.0, 0.8333, 0.4333], ["Ga", 1.0, 0.3333, 0.4333], ["N", 0.0, 0.5, 0.4196], ["N", 0.1667, 0.8333, 0.4196], ["N", 0.0, 0.0, 0.4196], ["N", 0.1667, 0.3333, 0.4196], ["N", 0.3333, 0.6667, 0.4196], ["N", 0.3333, 0.1667, 0.4196], ["N", 0.5, 0.5, 0.4196], ["N", 0.6667, 0.8333, 0.4196], ["N", 0.5, 0.0, 0.4196], ["N", 0.6667, 0.3333, 0.4196], ["N", 0.8333, 0.6667, 0.4196], ["N", 0.8333, 0.1667, 0.4196], ["Ga", 0.0, 0.5, 0.3778], ["Ga", 0.1667, 0.8333, 0.3778], ["Ga", 0.0, 0.0, 0.3778], ["Ga", 0.1667, 0.3333, 0.3778], ["Ga", 0.3333, 0.6667, 0.3778], ["Ga", 0.3333, 0.1667, 0.3778], ["Ga", 0.5, 0.5, 0.3778], ["Ga", 0.6667, 0.8333, 0.3778], ["Ga", 0.5, 0.0, 0.3778], ["Ga", 0.6667, 0.3333, 0.3778], ["Ga", 0.8333, 0.6667, 0.3778], ["Ga", 0.8333, 0.1667, 0.3778], ["N", 0.1667, 0.6667, 0.3641], ["N", 0.3333, 1.0, 0.3641], ["N", 0.1667, 0.1667, 0.3641], ["N", 0.3333, 0.5, 0.3641], ["N", 0.5, 0.8333, 0.3641], ["N", 0.5, 0.3333, 0.3641], ["N", 0.6667, 0.6667, 0.3641], ["N", 0.8333, 1.0, 0.3641], ["N", 0.6667, 0.1667, 0.3641], ["N", 0.8333, 0.5, 0.3641], ["N", 0.0, 0.8333, 0.3641], ["N", 1.0, 0.3333, 0.3641], ["H", 0.3333, 1.0, 0.3423], ["H", 0.1667, 0.1667, 0.3423], ["H", 0.3333, 0.5, 0.3423], ["H", 0.5, 0.8333, 0.3423], ["H", 0.6667, 0.6667, 0.3423], ["H", 0.6667, 0.1667, 0.3423], ["H", 0.8333, 0.5, 0.3423], ["H", 0.0, 0.8333, 0.3423], ["H", 1.0, 0.3333, 0.3423], ["Ga", 0.0005, 0.5049, 0.0006], ["Ga", 0.166, 0.8338, 0.0002], ["Ga", 0.9995, 0.995, 0.9957], ["Ga", 0.1687, 0.3314, 0.0065], ["Ga", 0.3292, 0.6667, 0.9972], ["Ga", 0.3355, 0.1675, 0.0003], ["Ga", 0.5041, 0.5007, 0.9994], ["Ga", 0.6606, 0.8283, 0.9987], ["Ga", 0.4965, 0.9943, 0.999], ["Ga", 0.6651, 0.3327, 0.0], ["Ga", 0.8358, 0.6642, 0.0001], ["Ga", 0.8318, 0.1629, 0.007], ["N", 0.1677, 0.6672, 0.0143], ["N", 0.335, 0.0005, 0.0139], ["N", 0.1638, 0.1624, 0.0132], ["N", 0.3339, 0.5015, 0.0124], ["N", 0.4961, 0.8293, 0.0134], ["N", 0.5005, 0.3336, 0.0144], ["N", 0.6686, 0.6677, 0.0138], ["N", 0.8321, 0.9957, 0.0124], ["N", 0.6646, 0.1634, 0.0134], ["N", 0.8315, 0.4957, 0.0147], ["N", 0.9995, 0.8338, 0.0135], ["N", 0.0001, 0.3329, 0.0131], ["Ga", 0.1679, 0.6678, 0.0555], ["Ga", 0.3335, 0.9996, 0.0554], ["Ga", 0.1661, 0.1636, 0.0558], ["Ga", 0.336, 0.503, 0.0556], ["Ga", 0.4995, 0.8328, 0.0549], ["Ga", 0.5001, 0.3337, 0.0556], ["Ga", 0.6674, 0.6669, 0.0552], ["Ga", 0.8333, 0.9965, 0.0554], ["Ga", 0.6641, 0.1661, 0.0561], ["Ga", 0.8327, 0.4999, 0.0558], ["Ga", 1.0, 0.8332, 0.055], ["Ga", 0.0002, 0.3351, 0.0569], ["N", 0.0, 0.5, 0.0692], ["N", 0.1667, 0.8333, 0.0692], ["N", 0.0, 0.0, 0.0692], ["N", 0.1667, 0.3333, 0.0692], ["N", 0.3333, 0.6667, 0.0692], ["N", 0.3333, 0.1667, 0.0692], ["N", 0.5, 0.5, 0.0692], ["N", 0.6667, 0.8333, 0.0692], ["N", 0.5, 0.0, 0.0692], ["N", 0.6667, 0.3333, 0.0692], ["N", 0.8333, 0.6667, 0.0692], ["N", 0.8333, 0.1667, 0.0692], ["Ga", 0.0, 0.5, 0.1111], ["Ga", 0.1667, 0.8333, 0.1111], ["Ga", 0.0, 0.0, 0.1111], ["Ga", 0.1667, 0.3333, 0.1111], ["Ga", 0.3333, 0.6667, 0.1111], ["Ga", 0.3333, 0.1667, 0.1111], ["Ga", 0.5, 0.5, 0.1111], ["Ga", 0.6667, 0.8333, 0.1111], ["Ga", 0.5, 0.0, 0.1111], ["Ga", 0.6667, 0.3333, 0.1111], ["Ga", 0.8333, 0.6667, 0.1111], ["Ga", 0.8333, 0.1667, 0.1111], ["N", 0.1667, 0.6667, 0.1248], ["N", 0.3333, 1.0, 0.1248], ["N", 0.1667, 0.1667, 0.1248], ["N", 0.3333, 0.5, 0.1248], ["N", 0.5, 0.8333, 0.1248], ["N", 0.5, 0.3333, 0.1248], ["N", 0.6667, 0.6667, 0.1248], ["N", 0.8333, 1.0, 0.1248], ["N", 0.6667, 0.1667, 0.1248], ["N", 0.8333, 0.5, 0.1248], ["N", 0.0, 0.8333, 0.1248], ["N", 1.0, 0.3333, 0.1248], ["Ga", 0.1667, 0.6667, 0.1666], ["Ga", 0.3333, 1.0, 0.1666], ["Ga", 0.1667, 0.1667, 0.1666], ["Ga", 0.3333, 0.5, 0.1666], ["Ga", 0.5, 0.8333, 0.1666], ["Ga", 0.5, 0.3333, 0.1666], ["Ga", 0.6667, 0.6667, 0.1666], ["Ga", 0.8333, 1.0, 0.1666], ["Ga", 0.6667, 0.1667, 0.1666], ["Ga", 0.8333, 0.5, 0.1666], ["Ga", 0.0, 0.8333, 0.1666], ["Ga", 1.0, 0.3333, 0.1666], ["N", 0.0, 0.5, 0.1803], ["N", 0.1667, 0.8333, 0.1803], ["N", 0.0, 0.0, 0.1803], ["N", 0.1667, 0.3333, 0.1803], ["N", 0.3333, 0.6667, 0.1803], ["N", 0.3333, 0.1667, 0.1803], ["N", 0.5, 0.5, 0.1803], ["N", 0.6667, 0.8333, 0.1803], ["N", 0.5, 0.0, 0.1803], ["N", 0.6667, 0.3333, 0.1803], ["N", 0.8333, 0.6667, 0.1803], ["N", 0.8333, 0.1667, 0.1803], ["Ga", 0.0, 0.5, 0.2221], ["Ga", 0.1667, 0.8333, 0.2221], ["Ga", 0.0, 0.0, 0.2221], ["Ga", 0.1667, 0.3333, 0.2221], ["Ga", 0.3333, 0.6667, 0.2221], ["Ga", 0.3333, 0.1667, 0.2221], ["Ga", 0.5, 0.5, 0.2221], ["Ga", 0.6667, 0.8333, 0.2221], ["Ga", 0.5, 0.0, 0.2221], ["Ga", 0.6667, 0.3333, 0.2221], ["Ga", 0.8333, 0.6667, 0.2221], ["Ga", 0.8333, 0.1667, 0.2221], ["N", 0.1667, 0.6667, 0.2358], ["N", 0.3333, 1.0, 0.2358], ["N", 0.1667, 0.1667, 0.2358], ["N", 0.3333, 0.5, 0.2358], ["N", 0.5, 0.8333, 0.2358], ["N", 0.5, 0.3333, 0.2358], ["N", 0.6667, 0.6667, 0.2358], ["N", 0.8333, 1.0, 0.2358], ["N", 0.6667, 0.1667, 0.2358], ["N", 0.8333, 0.5, 0.2358], ["N", 0.0, 0.8333, 0.2358], ["N", 1.0, 0.3333, 0.2358], ["H", 0.3333, 1.0, 0.2576], ["H", 0.1667, 0.1667, 0.2576], ["H", 0.3333, 0.5, 0.2576], ["H", 0.5, 0.8333, 0.2576], ["H", 0.6667, 0.6667, 0.2576], ["H", 0.6667, 0.1667, 0.2576], ["H", 0.8333, 0.5, 0.2576], ["H", 0.0, 0.8333, 0.2576], ["H", 1.0, 0.3333, 0.2576], ["B", 0.1878, 0.7131, 0.8341], ["B", 0.6517, 0.9721, 0.8783], ["O", 0.7998, 0.4642, 0.7931], ["O", 0.1662, 0.5116, 0.6866], ["O", 0.3144, 0.8328, 0.9129], ["O", 0.0005, 0.172, 0.6839], ["O", 0.9755, 0.2387, 0.8564], ["Sc", 0.3846, 0.0932, 0.7554], ["O", 0.5004, 0.9873, 0.9592], ["O", 0.5456, 0.2862, 0.7556], ["Sc", 0.335, 0.2069, 0.8742], ["Sc", 0.3215, 0.0127, 0.9373], ["O", 0.5643, 0.6894, 0.904], ["O", 0.8052, 0.8187, 0.9088], ["O", 0.5516, 0.8754, 0.7925], ["O", 0.2119, 0.1048, 0.7602], ["O", 0.7504, 0.589, 0.8549], ["O", 0.3141, 0.6713, 0.9578], ["O", 0.5062, 0.5061, 0.6397], ["Sc", 0.9205, 0.6269, 0.8762], ["O", 0.3643, 0.731, 0.7403], ["B", 0.0827, 0.0179, 0.7521], ["O", 0.3451, 0.0481, 0.855], ["O", 0.0305, 0.7906, 0.9014], ["O", 0.5009, 0.6753, 0.6812], ["O", 0.1675, 0.1955, 0.8574], ["Sc", 0.9389, 0.3514, 0.8869], ["O", 0.3426, 0.8176, 0.6829], ["O", 0.5176, 0.1844, 0.6828], ["Sc", 0.708, 0.2727, 0.7722], ["Sc", 0.6359, 0.1426, 0.9309], ["O", 0.8337, 0.6681, 0.6411], ["O", 0.9955, 0.4972, 0.6396], ["O", 0.8307, 0.6682, 0.7408], ["O", 0.7919, 0.0259, 0.8061], ["O", 0.1763, 0.8438, 0.9613], ["B", 0.0509, 0.18, 0.8696], ["O", 0.8401, 0.3888, 0.8562], ["O", 0.0061, 0.542, 0.9053], ["O", 0.6444, 0.0545, 0.8576], ["Sc", 0.4818, 0.8087, 0.9338], ["O", 0.0474, 0.6678, 0.751], ["O", 0.4996, 0.0036, 0.6381], ["O", 0.328, 0.6585, 0.6371], ["O", 0.1596, 0.0039, 0.6855], ["Sc", 0.6879, 0.668, 0.9406], ["O", 0.679, 0.8379, 0.639], ["O", 0.3374, 0.338, 0.6838], ["Sc", 0.648, 0.4732, 0.7337], ["O", 0.1039, 0.4538, 0.7524], ["O", 0.367, 0.9933, 0.7203], ["O", 0.3334, 0.1712, 0.6404], ["Sc", 0.8376, 0.5097, 0.6661], ["O", 0.665, 0.3181, 0.9608], ["O", 0.3464, 0.1764, 0.9616], ["Sc", 0.3355, 0.0027, 0.6773], ["O", 0.4086, 0.3694, 0.9025], ["Sc", 0.4997, 0.8298, 0.6572], ["Sc", 0.8335, 0.0054, 0.6671], ["B", 0.9713, 0.7314, 0.7456], ["O", 0.836, 0.1709, 0.6397], ["O", 0.1653, 0.8372, 0.6402], ["B", 0.5076, 0.9621, 0.7797], ["O", 0.7996, 0.4026, 0.7332], ["O", 0.6167, 0.976, 0.9066], ["O", 0.9976, 0.9977, 0.9578], ["Sc", 0.3372, 0.5029, 0.6665], ["Sc", 0.498, 0.3348, 0.6638], ["O", 0.5339, 0.5501, 0.7446], ["Sc", 0.5006, 0.913, 0.7192], ["Sc", 0.5749, 0.5098, 0.8797], ["O", 0.3196, 0.803, 0.8447], ["O", 0.8301, 0.641, 0.9614], ["Sc", 0.659, 0.1646, 0.6611], ["O", 0.5191, 0.5014, 0.9608], ["O", 0.5128, 0.3523, 0.8519], ["Sc", 0.002, 0.5175, 0.7844], ["Sc", 0.8346, 0.4702, 0.9382], ["O", 0.9784, 0.0528, 0.7493], ["Sc", 0.8133, 0.1887, 0.8285], ["B", 0.8246, 0.3159, 0.7174], ["Sc", 0.5165, 0.7006, 0.7584], ["O", 0.7194, 0.8126, 0.7794], ["O", 0.9067, 0.2965, 0.7897], ["Sc", 0.2211, 0.8765, 0.8787], ["O", 0.9948, 0.9986, 0.6406], ["O", 0.493, 0.1695, 0.9153], ["Sc", 0.0047, 0.8393, 0.6666], ["O", 0.646, 0.9952, 0.6828], ["O", 0.0837, 0.7204, 0.8501], ["Sc", 0.15, 0.6838, 0.9365], ["O", 0.2211, 0.0411, 0.9051], ["O", 0.8349, 0.3304, 0.6872], ["O", 0.0335, 0.877, 0.7444], ["O", 0.3972, 0.9702, 0.7904], ["Sc", 0.8144, 0.8517, 0.7372], ["O", 0.8212, 0.2885, 0.9205], ["O", 0.5764, 0.0458, 0.7568], ["Sc", 0.9879, 0.2451, 0.7571], ["Sc", 0.1697, 0.1697, 0.6659], ["Sc", 0.6974, 0.408, 0.832], ["Sc", 0.6669, 0.6716, 0.6667], ["Sc", 0.1747, 0.6142, 0.7266], ["O", 0.8338, 0.8396, 0.6886], ["Sc", 0.0134, 0.9691, 0.9169], ["O", 0.0116, 0.6686, 0.6845], ["O", 0.6929, 0.506, 0.9139], ["O", 0.6382, 0.1992, 0.8137], ["Sc", 0.1687, 0.6721, 0.6602], ["Sc", 0.4652, 0.0072, 0.8332], ["O", 0.8385, 0.2143, 0.7308], ["B", 0.6994, 0.9093, 0.7933], ["O", 0.6672, 0.5015, 0.6875], ["O", 0.0012, 0.1218, 0.8959], ["O", 0.6382, 0.8472, 0.7306], ["O", 0.0059, 0.5205, 0.9622], ["B", 0.6918, 0.8001, 0.8943], ["O", 0.6318, 0.8047, 0.9599], ["O", 0.6959, 0.8796, 0.8713], ["O", 0.1681, 0.3402, 0.6398], ["Sc", 0.4933, 0.3366, 0.9362], ["O", 0.6781, 0.3453, 0.6394], ["O", 0.1505, 0.6246, 0.8117], ["Sc", 0.0069, 0.3346, 0.6645]]}, "structure_after_r2scan": {"lattice_angstrom": [[9.567, 5.524, 0.0], [-9.567, 5.524, 0.0], [0.0, 0.0, 46.769]], "sites_fractional": [["Ga", 0.9982, 0.5006, 0.5996], ["Ga", 0.1669, 0.8377, 0.6005], ["Ga", 0.999, 0.0015, 0.6009], ["Ga", 0.1671, 0.3352, 0.6], ["Ga", 0.3317, 0.6654, 0.5978], ["Ga", 0.3328, 0.1675, 0.6009], ["Ga", 0.5007, 0.5021, 0.6001], ["Ga", 0.6698, 0.8355, 0.5994], ["Ga", 0.4981, 0.0027, 0.5989], ["Ga", 0.668, 0.3373, 0.5997], ["Ga", 0.8336, 0.6688, 0.601], ["Ga", 0.8336, 0.1684, 0.5999], ["N", 0.165, 0.6688, 0.5862], ["N", 0.3319, 0.0021, 0.586], ["N", 0.1659, 0.1676, 0.5868], ["N", 0.3338, 0.4996, 0.5857], ["N", 0.5011, 0.835, 0.5862], ["N", 0.4998, 0.3346, 0.5866], ["N", 0.6678, 0.668, 0.5864], ["N", 0.8344, 0.0029, 0.5862], ["N", 0.6675, 0.1697, 0.5862], ["N", 0.8339, 0.5036, 0.5862], ["N", 0.999, 0.8351, 0.5868], ["N", 0.0002, 0.3351, 0.5863], ["Ga", 0.166, 0.6672, 0.5445], ["Ga", 0.3328, 0.0004, 0.5445], ["Ga", 0.1666, 0.1666, 0.545], ["Ga", 0.3335, 0.4994, 0.5443], ["Ga", 0.5006, 0.8338, 0.5444], ["Ga", 0.4997, 0.3333, 0.5448], ["Ga", 0.667, 0.6666, 0.5447], ["Ga", 0.834, 0.0006, 0.5446], ["Ga", 0.6671, 0.1674, 0.5445], ["Ga", 0.8334, 0.5008, 0.5446], ["Ga", 0.9997, 0.8335, 0.545], ["Ga", 0.0002, 0.3336, 0.5446], ["N", 0.0, 0.5, 0.5307], ["N", 0.1667, 0.8333, 0.5307], ["N", 0.0, 0.0, 0.5307], ["N", 0.1667, 0.3333, 0.5307], ["N", 0.3333, 0.6667, 0.5307], ["N", 0.3333, 0.1667, 0.5307], ["N", 0.5, 0.5, 0.5307], ["N", 0.6667, 0.8333, 0.5307], ["N", 0.5, 0.0, 0.5307], ["N", 0.6667, 0.3333, 0.5307], ["N", 0.8333, 0.6667, 0.5307], ["N", 0.8333, 0.1667, 0.5307], ["Ga", 0.0, 0.5, 0.4889], ["Ga", 0.1667, 0.8333, 0.4889], ["Ga", 0.0, 0.0, 0.4889], ["Ga", 0.1667, 0.3333, 0.4889], ["Ga", 0.3333, 0.6667, 0.4889], ["Ga", 0.3333, 0.1667, 0.4889], ["Ga", 0.5, 0.5, 0.4889], ["Ga", 0.6667, 0.8333, 0.4889], ["Ga", 0.5, 0.0, 0.4889], ["Ga", 0.6667, 0.3333, 0.4889], ["Ga", 0.8333, 0.6667, 0.4889], ["Ga", 0.8333, 0.1667, 0.4889], ["N", 0.1667, 0.6667, 0.4752], ["N", 0.3333, 1.0, 0.4752], ["N", 0.1667, 0.1667, 0.4752], ["N", 0.3333, 0.5, 0.4752], ["N", 0.5, 0.8333, 0.4752], ["N", 0.5, 0.3333, 0.4752], ["N", 0.6667, 0.6667, 0.4752], ["N", 0.8333, 1.0, 0.4752], ["N", 0.6667, 0.1667, 0.4752], ["N", 0.8333, 0.5, 0.4752], ["N", 0.0, 0.8333, 0.4752], ["N", 1.0, 0.3333, 0.4752], ["Ga", 0.1667, 0.6667, 0.4333], ["Ga", 0.3333, 1.0, 0.4333], ["Ga", 0.1667, 0.1667, 0.4333], ["Ga", 0.3333, 0.5, 0.4333], ["Ga", 0.5, 0.8333, 0.4333], ["Ga", 0.5, 0.3333, 0.4333], ["Ga", 0.6667, 0.6667, 0.4333], ["Ga", 0.8333, 1.0, 0.4333], ["Ga", 0.6667, 0.1667, 0.4333], ["Ga", 0.8333, 0.5, 0.4333], ["Ga", 0.0, 0.8333, 0.4333], ["Ga", 1.0, 0.3333, 0.4333], ["N", 0.0, 0.5, 0.4196], ["N", 0.1667, 0.8333, 0.4196], ["N", 0.0, 0.0, 0.4196], ["N", 0.1667, 0.3333, 0.4196], ["N", 0.3333, 0.6667, 0.4196], ["N", 0.3333, 0.1667, 0.4196], ["N", 0.5, 0.5, 0.4196], ["N", 0.6667, 0.8333, 0.4196], ["N", 0.5, 0.0, 0.4196], ["N", 0.6667, 0.3333, 0.4196], ["N", 0.8333, 0.6667, 0.4196], ["N", 0.8333, 0.1667, 0.4196], ["Ga", 0.0, 0.5, 0.3778], ["Ga", 0.1667, 0.8333, 0.3778], ["Ga", 0.0, 0.0, 0.3778], ["Ga", 0.1667, 0.3333, 0.3778], ["Ga", 0.3333, 0.6667, 0.3778], ["Ga", 0.3333, 0.1667, 0.3778], ["Ga", 0.5, 0.5, 0.3778], ["Ga", 0.6667, 0.8333, 0.3778], ["Ga", 0.5, 0.0, 0.3778], ["Ga", 0.6667, 0.3333, 0.3778], ["Ga", 0.8333, 0.6667, 0.3778], ["Ga", 0.8333, 0.1667, 0.3778], ["N", 0.1667, 0.6667, 0.3641], ["N", 0.3333, 1.0, 0.3641], ["N", 0.1667, 0.1667, 0.3641], ["N", 0.3333, 0.5, 0.3641], ["N", 0.5, 0.8333, 0.3641], ["N", 0.5, 0.3333, 0.3641], ["N", 0.6667, 0.6667, 0.3641], ["N", 0.8333, 1.0, 0.3641], ["N", 0.6667, 0.1667, 0.3641], ["N", 0.8333, 0.5, 0.3641], ["N", 0.0, 0.8333, 0.3641], ["N", 1.0, 0.3333, 0.3641], ["H", 0.3333, 1.0, 0.3423], ["H", 0.1667, 0.1667, 0.3423], ["H", 0.3333, 0.5, 0.3423], ["H", 0.5, 0.8333, 0.3423], ["H", 0.6667, 0.6667, 0.3423], ["H", 0.6667, 0.1667, 0.3423], ["H", 0.8333, 0.5, 0.3423], ["H", 0.0, 0.8333, 0.3423], ["H", 1.0, 0.3333, 0.3423], ["Ga", 0.0015, 0.5059, 0.0002], ["Ga", 0.1667, 0.8339, 0.9998], ["Ga", 0.0001, 0.9944, 0.9956], ["Ga", 0.169, 0.3311, 0.0059], ["Ga", 0.3293, 0.6664, 0.9969], ["Ga", 0.3363, 0.1669, 0.9999], ["Ga", 0.5046, 0.4998, 0.9993], ["Ga", 0.6609, 0.8273, 0.9984], ["Ga", 0.4972, 0.9937, 0.9988], ["Ga", 0.6659, 0.3319, 0.9999], ["Ga", 0.8364, 0.6638, 1.0], ["Ga", 0.8326, 0.1629, 0.0067], ["N", 0.1685, 0.6677, 0.0142], ["N", 0.3358, 0.0001, 0.0138], ["N", 0.1649, 0.1625, 0.0132], ["N", 0.3345, 0.5011, 0.0124], ["N", 0.4966, 0.8288, 0.0133], ["N", 0.5013, 0.333, 0.0143], ["N", 0.6692, 0.667, 0.0138], ["N", 0.8326, 0.9954, 0.0124], ["N", 0.665, 0.1625, 0.0135], ["N", 0.8322, 0.4953, 0.0146], ["N", 0.0003, 0.8332, 0.0135], ["N", 0.0009, 0.3334, 0.0131], ["Ga", 0.168, 0.668, 0.0552], ["Ga", 0.3336, 0.9995, 0.0551], ["Ga", 0.1663, 0.1637, 0.0555], ["Ga", 0.336, 0.5031, 0.0553], ["Ga", 0.4993, 0.8327, 0.0547], ["Ga", 0.5002, 0.3336, 0.0554], ["Ga", 0.6676, 0.6669, 0.055], ["Ga", 0.8332, 0.9963, 0.0552], ["Ga", 0.6639, 0.166, 0.0558], ["Ga", 0.8327, 0.4999, 0.0556], ["Ga", 0.0001, 0.833, 0.0548], ["Ga", 0.0004, 0.3353, 0.0566], ["N", 0.0, 0.5, 0.0692], ["N", 0.1667, 0.8333, 0.0692], ["N", 0.0, 0.0, 0.0692], ["N", 0.1667, 0.3333, 0.0692], ["N", 0.3333, 0.6667, 0.0692], ["N", 0.3333, 0.1667, 0.0692], ["N", 0.5, 0.5, 0.0692], ["N", 0.6667, 0.8333, 0.0692], ["N", 0.5, 0.0, 0.0692], ["N", 0.6667, 0.3333, 0.0692], ["N", 0.8333, 0.6667, 0.0692], ["N", 0.8333, 0.1667, 0.0692], ["Ga", 0.0, 0.5, 0.1111], ["Ga", 0.1667, 0.8333, 0.1111], ["Ga", 0.0, 0.0, 0.1111], ["Ga", 0.1667, 0.3333, 0.1111], ["Ga", 0.3333, 0.6667, 0.1111], ["Ga", 0.3333, 0.1667, 0.1111], ["Ga", 0.5, 0.5, 0.1111], ["Ga", 0.6667, 0.8333, 0.1111], ["Ga", 0.5, 0.0, 0.1111], ["Ga", 0.6667, 0.3333, 0.1111], ["Ga", 0.8333, 0.6667, 0.1111], ["Ga", 0.8333, 0.1667, 0.1111], ["N", 0.1667, 0.6667, 0.1248], ["N", 0.3333, 1.0, 0.1248], ["N", 0.1667, 0.1667, 0.1248], ["N", 0.3333, 0.5, 0.1248], ["N", 0.5, 0.8333, 0.1248], ["N", 0.5, 0.3333, 0.1248], ["N", 0.6667, 0.6667, 0.1248], ["N", 0.8333, 1.0, 0.1248], ["N", 0.6667, 0.1667, 0.1248], ["N", 0.8333, 0.5, 0.1248], ["N", 0.0, 0.8333, 0.1248], ["N", 1.0, 0.3333, 0.1248], ["Ga", 0.1667, 0.6667, 0.1666], ["Ga", 0.3333, 1.0, 0.1666], ["Ga", 0.1667, 0.1667, 0.1666], ["Ga", 0.3333, 0.5, 0.1666], ["Ga", 0.5, 0.8333, 0.1666], ["Ga", 0.5, 0.3333, 0.1666], ["Ga", 0.6667, 0.6667, 0.1666], ["Ga", 0.8333, 1.0, 0.1666], ["Ga", 0.6667, 0.1667, 0.1666], ["Ga", 0.8333, 0.5, 0.1666], ["Ga", 0.0, 0.8333, 0.1666], ["Ga", 1.0, 0.3333, 0.1666], ["N", 0.0, 0.5, 0.1803], ["N", 0.1667, 0.8333, 0.1803], ["N", 0.0, 0.0, 0.1803], ["N", 0.1667, 0.3333, 0.1803], ["N", 0.3333, 0.6667, 0.1803], ["N", 0.3333, 0.1667, 0.1803], ["N", 0.5, 0.5, 0.1803], ["N", 0.6667, 0.8333, 0.1803], ["N", 0.5, 0.0, 0.1803], ["N", 0.6667, 0.3333, 0.1803], ["N", 0.8333, 0.6667, 0.1803], ["N", 0.8333, 0.1667, 0.1803], ["Ga", 0.0, 0.5, 0.2221], ["Ga", 0.1667, 0.8333, 0.2221], ["Ga", 0.0, 0.0, 0.2221], ["Ga", 0.1667, 0.3333, 0.2221], ["Ga", 0.3333, 0.6667, 0.2221], ["Ga", 0.3333, 0.1667, 0.2221], ["Ga", 0.5, 0.5, 0.2221], ["Ga", 0.6667, 0.8333, 0.2221], ["Ga", 0.5, 0.0, 0.2221], ["Ga", 0.6667, 0.3333, 0.2221], ["Ga", 0.8333, 0.6667, 0.2221], ["Ga", 0.8333, 0.1667, 0.2221], ["N", 0.1667, 0.6667, 0.2358], ["N", 0.3333, 1.0, 0.2358], ["N", 0.1667, 0.1667, 0.2358], ["N", 0.3333, 0.5, 0.2358], ["N", 0.5, 0.8333, 0.2358], ["N", 0.5, 0.3333, 0.2358], ["N", 0.6667, 0.6667, 0.2358], ["N", 0.8333, 1.0, 0.2358], ["N", 0.6667, 0.1667, 0.2358], ["N", 0.8333, 0.5, 0.2358], ["N", 0.0, 0.8333, 0.2358], ["N", 1.0, 0.3333, 0.2358], ["H", 0.3333, 1.0, 0.2576], ["H", 0.1667, 0.1667, 0.2576], ["H", 0.3333, 0.5, 0.2576], ["H", 0.5, 0.8333, 0.2576], ["H", 0.6667, 0.6667, 0.2576], ["H", 0.6667, 0.1667, 0.2576], ["H", 0.8333, 0.5, 0.2576], ["H", 0.0, 0.8333, 0.2576], ["H", 1.0, 0.3333, 0.2576], ["B", 0.1961, 0.7123, 0.8335], ["B", 0.6595, 0.9722, 0.8787], ["O", 0.806, 0.4646, 0.7932], ["O", 0.1644, 0.5135, 0.6862], ["O", 0.3196, 0.8305, 0.913], ["O", 0.9992, 0.1738, 0.6836], ["O", 0.9811, 0.235, 0.8566], ["Sc", 0.3862, 0.0964, 0.7565], ["O", 0.5023, 0.9854, 0.9592], ["O", 0.5498, 0.2886, 0.7568], ["Sc", 0.3402, 0.2032, 0.874], ["Sc", 0.3257, 0.0108, 0.937], ["O", 0.5693, 0.6887, 0.9039], ["O", 0.8109, 0.8129, 0.9086], ["O", 0.5551, 0.8795, 0.7933], ["O", 0.2136, 0.1098, 0.7596], ["O", 0.7564, 0.5863, 0.8556], ["O", 0.3151, 0.6708, 0.9578], ["O", 0.5045, 0.5078, 0.6397], ["Sc", 0.9281, 0.621, 0.8757], ["O", 0.3669, 0.7339, 0.7408], ["B", 0.0842, 0.0214, 0.7515], ["O", 0.3568, 0.0468, 0.8557], ["O", 0.0409, 0.7799, 0.9033], ["O", 0.4988, 0.6763, 0.6813], ["O", 0.169, 0.1857, 0.8572], ["Sc", 0.941, 0.3446, 0.8871], ["O", 0.3391, 0.817, 0.6835], ["O", 0.5157, 0.1858, 0.6829], ["Sc", 0.7127, 0.2725, 0.7718], ["Sc", 0.6377, 0.1388, 0.9307], ["O", 0.8317, 0.6688, 0.6412], ["O", 0.9938, 0.4987, 0.6395], ["O", 0.8315, 0.6708, 0.7409], ["O", 0.797, 0.0247, 0.806], ["O", 0.1788, 0.8453, 0.9612], ["B", 0.055, 0.1748, 0.8699], ["O", 0.8485, 0.3919, 0.8568], ["O", 0.008, 0.5335, 0.9054], ["O", 0.6551, 0.0572, 0.8583], ["Sc", 0.4813, 0.8037, 0.9335], ["O", 0.0491, 0.6707, 0.7509], ["O", 0.4993, 0.0042, 0.6381], ["O", 0.3267, 0.6611, 0.6371], ["O", 0.1574, 0.0049, 0.6856], ["Sc", 0.6893, 0.664, 0.9405], ["O", 0.6764, 0.8391, 0.6391], ["O", 0.3347, 0.3388, 0.6836], ["Sc", 0.6495, 0.4752, 0.7344], ["O", 0.1049, 0.4568, 0.7508], ["O", 0.369, 0.9956, 0.7214], ["O", 0.3317, 0.1742, 0.6401], ["Sc", 0.8355, 0.5108, 0.6665], ["O", 0.6677, 0.3142, 0.9609], ["O", 0.35, 0.1741, 0.9616], ["Sc", 0.3341, 0.0033, 0.6792], ["O", 0.4108, 0.3672, 0.9022], ["Sc", 0.4974, 0.8308, 0.6576], ["Sc", 0.8314, 0.0065, 0.6673], ["B", 0.9723, 0.7337, 0.7458], ["O", 0.8342, 0.1719, 0.6397], ["O", 0.1619, 0.8371, 0.64], ["B", 0.5109, 0.9648, 0.7801], ["O", 0.8012, 0.4066, 0.733], ["O", 0.6201, 0.9727, 0.9069], ["O", 0.0003, 0.9968, 0.9578], ["Sc", 0.3347, 0.5041, 0.6666], ["Sc", 0.4959, 0.3362, 0.6638], ["O", 0.533, 0.5493, 0.745], ["Sc", 0.5042, 0.9149, 0.72], ["Sc", 0.5786, 0.5071, 0.8792], ["O", 0.3278, 0.8012, 0.8444], ["O", 0.8315, 0.6392, 0.9615], ["Sc", 0.6572, 0.1658, 0.6613], ["O", 0.5211, 0.4986, 0.9609], ["O", 0.5176, 0.3507, 0.8517], ["Sc", 0.007, 0.5193, 0.7838], ["Sc", 0.835, 0.4653, 0.9379], ["O", 0.9795, 0.0553, 0.7482], ["Sc", 0.8228, 0.1888, 0.8278], ["B", 0.8251, 0.3194, 0.7172], ["Sc", 0.5162, 0.6997, 0.7588], ["O", 0.7179, 0.8098, 0.7796], ["O", 0.9138, 0.2978, 0.789], ["Sc", 0.229, 0.8732, 0.8781], ["O", 0.993, 0.9996, 0.6405], ["O", 0.4961, 0.1682, 0.9149], ["Sc", 0.0025, 0.8401, 0.6668], ["O", 0.6443, 0.9966, 0.683], ["O", 0.0913, 0.7189, 0.8496], ["Sc", 0.1456, 0.6848, 0.935], ["O", 0.2234, 0.0358, 0.9046], ["O", 0.8331, 0.3321, 0.6869], ["O", 0.0347, 0.8793, 0.7452], ["O", 0.4009, 0.9735, 0.791], ["Sc", 0.8156, 0.8526, 0.7376], ["O", 0.8227, 0.2844, 0.9208], ["O", 0.5802, 0.0482, 0.7574], ["Sc", 0.9937, 0.2499, 0.7558], ["Sc", 0.168, 0.1707, 0.6657], ["Sc", 0.7034, 0.4065, 0.8319], ["Sc", 0.6648, 0.6725, 0.6671], ["Sc", 0.1778, 0.6211, 0.7259], ["O", 0.8322, 0.8409, 0.6886], ["Sc", 0.0179, 0.9644, 0.9169], ["O", 0.0101, 0.6701, 0.6846], ["O", 0.6919, 0.5007, 0.9145], ["O", 0.6476, 0.1996, 0.8139], ["Sc", 0.1665, 0.6736, 0.66], ["Sc", 0.4762, 0.0067, 0.8333], ["O", 0.8393, 0.2179, 0.7306], ["B", 0.7014, 0.9089, 0.7934], ["O", 0.6654, 0.5029, 0.6876], ["O", 0.0065, 0.1196, 0.8965], ["O", 0.6391, 0.8475, 0.7308], ["O", 0.0075, 0.5218, 0.962], ["B", 0.698, 0.7983, 0.8944], ["O", 0.6329, 0.8009, 0.9599], ["O", 0.7044, 0.8803, 0.8718], ["O", 0.1662, 0.3416, 0.6397], ["Sc", 0.4956, 0.3348, 0.9357], ["O", 0.6757, 0.3461, 0.6394], ["O", 0.1595, 0.6255, 0.811], ["Sc", 0.0054, 0.3364, 0.6645]]}, "definitions": "The barrier for holes is the channel's valence edge less the insulator's, and that for electrons is the insulator's conduction edge less the channel's. By our own rule, the glass's valence edge passes over one filled level for every 20 anions, which in oxides usually puts it 0.2 to 0.7 eV under the highest, and with nitrogen can put it further. Its conduction edge passes over up to as many empty levels that are spread over fewer than ten atoms.", "run_times": ["r²SCAN and HSE06 on the channel's crystal (4 atoms): 11 s on 16 vCPUs (Intel Xeon).", "melt, quench and vibrations of the glass with PET-MAD, 6 runs (110 atoms): 2,205 to 3,128 s each on 4 vCPUs (AMD EPYC).", "r²SCAN relaxation of the glass in the DFT code, 6 runs (110 atoms): 104 to 653 s each on 16 vCPUs (AMD EPYC, Intel Xeon).", "levels of the glass in the DFT code, once with HSE06 and twice with dielectric-dependent PBE0, 6 runs (110 atoms): 317 to 787 s each on 16 vCPUs (AMD EPYC, Intel Xeon).", "melt and quench of the insulator on the channel with PET-MAD, 10 runs (292 atoms): 1,120 to 2,130 s each on 16 vCPUs (AMD EPYC, Intel Xeon).", "r²SCAN relaxation of the stack in the DFT code, 10 runs (382 atoms): 392 to 1,082 s each on 16 vCPUs (AMD EPYC, Intel Xeon)."]}